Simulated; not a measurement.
{"formula": "Sr3MgAl8", "space_group": "R3m", "property": "orbital make-up of the electronic states", "method": {"name": "r²SCAN, with Löwdin's projections of the states", "program": "our DFT code", "known_error": "In our tests on 61 crystals, our DFT code and VASP agreed within 0.05 eV on a centre and 1 point on a share nine times in ten, but another choice of orbitals often changes a share by 10 to 60% of itself, and typically moves a centre by 0.1 eV, or by 0.3 for an early metal's d and 0.7 for a metal's p."}, "notes": ["Our DFT code projects the states on free atoms' orbitals, made orthogonal by Löwdin's method, and our own script averages over energy, so counts and shares are approximate.", "A shell's centre is the mean energy of the middle 80% of its filled states, over all its element's atoms, and its marks are the means around their 10% and 90% points. Its count includes its share of the bonds, so a formally empty shell has one too.", "Energies are from the Fermi level, and states are counted down to −17 eV. A shell may have gaps between its marks, so its centre is a mean and needn't be a level. Weight in a distant band can pull a mark far out, and the centre too.", "Densities of states are of both spins, and are converged to about 5%, except beside narrow peaks and in dips. Those at the Fermi level are averaged over about 0.1 eV, so beside a steep edge they take in its tail.", "The rest of the states lies in shells that aren't named, such as most elements' outer s, or in no orbital, as between the atoms. Most metals' empty p shells aren't projected on, so their neighbours' counts and shares take in part of that weight.", "The empty d shell of Sr is projected on for the shares, and not for the counts.", "The d shell of Sr is wide enough to take in part of the neighbours' states, so its weight at the Fermi level can be too high."], "structure": {"cell": {"a": 5.751, "c": 28.091}, "sites": [["Sr", "3a", 0, 0, 0], ["Sr", "3a", 0, 0, 0.1259], ["Sr", "3a", 0, 0, 0.5034], ["Mg", "3a", 0, 0, 0.628], ["Al", "3a", 0, 0, 0.3144], ["Al", "3a", 0, 0, 0.8131], ["Al", "9b", 0.1667, 0.8333, 0.395], ["Al", "9b", 0.1671, 0.8329, 0.8989]], "relaxed_in": "r²SCAN", "starting_structure": "a calculated one from the Alexandria database"}, "values": {"filled_shells": {"Al 3p": {"electrons_per_atom": 2.5, "centre_eV": -2.75, "lower_mark_eV": -6.6, "upper_mark_eV": -0.5}}, "states_at_the_fermi_level_per_eV_per_atom": 0.48, "mean_states_per_eV_per_atom_in_ranges_from_the_fermi_level": {"−1.5 to 0 eV": 0.46, "−0.3 to 0 eV": 0.51, "0 to 0.3 eV": 0.4, "0 to 1.5 eV": 0.4}, "shares_at_the_fermi_level_percent": {"Al 3p": 54, "Sr 4d": 25, "the rest": 21}, "states_at_the_fermi_level_per_eV_per_atom_of_its_element": {"Sr 4d": 0.48, "Al 3p": 0.39}}, "ground_state": {"method": "r²SCAN", "program": "our DFT code", "energy_above_hull_meV_per_atom": 73, "magnetic_order": "none"}, "notes_on_the_results": {"notes": ["Within 1.5 eV of the Fermi level the density of states, per eV and atom and averaged over about 0.1 eV, is highest (0.55) at +0.65 eV. It stays above half of that from −2.83 to +1.33 eV, which reaches beyond those 1.5 eV. Within 1.5 eV of the Fermi level it is lowest (0.22) at +1.45 eV."]}, "run_times": {"this_property": ["Our DFT code, r²SCAN single point with density of states, 2 runs (12 atoms, 7×7×7 k-mesh, 14×14×14 k-mesh for the density of states): 41 to 44 s each on 16 vCPUs (AMD EPYC).", "Of these, the runs added for the analysis of the shells (methods run: r²SCAN) used 12 vCPU-minutes.", "Of these, the runs added for the analysis of the Fermi level (methods run: r²SCAN) used 11 vCPU-minutes.", "A calculation may also rest on runs that weren't added for it."]}}